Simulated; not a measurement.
{"material": "amorphous Ta₅₈Nb₂₈Hf₁₄ oxide", "nominal_atomic_percent": {"Hf": 4.08, "Nb": 8.16, "O": 70.85, "Ta": 16.91}, "how_its_cells_were_made": "The learned potential PET-MAD-S 1.6 cooled 6 melts of about 98 atoms (starting temperature 4300 to 4500 K) at 94 to 99 K/ps, with its pressure corrected to DFT's, to 45% of their starting temperature, and then to 300 K in a few ps. VASP, in r²SCAN+rVV10 without spin, then relaxed each glass's atoms and volume at 0 K. Springs kept the hot anions from pairing. So fast a quench leaves more disorder than a real glass has, and the composition may really crystallise or unmix.", "cell": "Number 6 of 6. One cell's values scatter about the glass's.", "atoms_in_the_cell": {"Hf": 4, "Nb": 8, "O": 73, "Ta": 18}, "structure": {"method": "A learned potential's quench, last relaxed in r²SCAN+rVV10 by our DFT code.", "cubic_cell_side_angstrom": 11.288, "positions_angstrom": {"Hf": [[6.04, 10.99, 1.84], [4.83, 4.98, 0.73], [0.9, 6.71, 9.85], [4.21, 4.44, 4.08]], "Nb": [[3.56, 1.05, 10.9], [9.08, 6.36, 7.49], [6.38, 9.76, 5.34], [0.41, 10.97, 0.29], [10.78, 7.73, 1.72], [8.9, 4.17, 4.24], [9.8, 1.65, 6.27], [9.98, 8.6, 5.35]], "O": [[2.27, 9.93, 7.11], [9.73, 6.25, 1.97], [4.53, 9.2, 5.95], [11.21, 9.74, 6.04], [9.19, 3.53, 2.34], [3.47, 8.29, 3.72], [6.18, 10.9, 3.84], [10.71, 0.93, 1.59], [8.31, 4.48, 8.21], [10.21, 10.59, 8.27], [0.37, 3.75, 9.85], [10.42, 5.75, 8.71], [6.06, 8.15, 4.37], [0.41, 1.28, 6.0], [7.44, 6.7, 0.48], [4.33, 7.02, 0.94], [9.2, 8.87, 1.32], [3.83, 5.68, 5.52], [1.14, 2.03, 3.57], [8.95, 2.33, 10.32], [9.2, 8.3, 7.26], [8.23, 5.57, 5.93], [6.19, 2.65, 7.54], [2.2, 1.86, 9.62], [0.99, 10.46, 9.83], [0.56, 8.03, 8.4], [10.09, 2.58, 7.85], [1.77, 7.55, 5.58], [2.12, 5.2, 11.22], [5.57, 0.18, 6.45], [0.38, 3.82, 1.62], [7.44, 6.88, 8.4], [2.35, 7.92, 10.53], [10.87, 7.3, 11.15], [3.84, 3.28, 10.95], [6.93, 10.38, 0.07], [3.61, 3.63, 8.12], [10.79, 8.06, 3.73], [5.16, 5.9, 2.89], [7.8, 5.29, 3.31], [4.7, 0.99, 1.1], [3.47, 4.19, 2.07], [5.96, 4.0, 5.06], [3.42, 2.7, 4.65], [1.23, 6.83, 1.95], [1.56, 4.87, 6.47], [6.55, 8.79, 1.91], [6.94, 9.45, 7.18], [5.54, 5.32, 7.46], [5.23, 5.55, 10.1], [0.59, 9.51, 1.31], [9.81, 11.01, 10.97], [3.98, 7.13, 8.0], [3.57, 10.45, 10.54], [7.61, 0.22, 9.18], [6.57, 4.19, 1.07], [8.36, 9.38, 4.91], [4.77, 0.98, 9.33], [8.71, 0.26, 6.55], [2.53, 10.91, 4.53], [9.21, 4.71, 11.02], [1.92, 0.76, 0.65], [10.63, 4.8, 4.42], [7.53, 1.04, 1.38], [1.97, 5.16, 3.8], [5.5, 8.32, 10.14], [8.36, 3.07, 5.83], [2.12, 5.48, 8.77], [8.33, 8.91, 9.78], [9.84, 2.15, 4.26], [4.29, 9.49, 1.59], [3.01, 1.35, 6.84], [10.53, 6.73, 6.05]], "Ta": [[1.73, 5.05, 1.82], [4.77, 1.39, 7.52], [2.13, 1.36, 5.13], [7.72, 8.58, 0.29], [8.38, 10.06, 8.25], [8.25, 5.1, 1.29], [9.82, 3.81, 9.4], [10.87, 2.38, 2.64], [2.4, 3.7, 9.74], [6.88, 4.15, 6.7], [0.65, 9.81, 8.06], [5.02, 7.82, 2.77], [3.44, 5.38, 7.32], [3.9, 8.71, 11.17], [8.26, 0.7, 10.95], [2.84, 9.19, 5.36], [5.64, 6.84, 8.89], [0.86, 5.93, 5.2]]}}, "density": {"method": "The volume that VASP's r²SCAN+rVV10 gave after the learned potential's quench.", "known_error": "It was 4% from the measured density (root mean square) in 45 oxide glasses and dense films.", "g_per_cm3": 6.79}, "thermal_conductivity": {"method": "Calculated by the harmonic theory of Allen and Feldman, in r²SCAN+rVV10 without spin, by our plane-wave PAW DFT code. That relaxed the cell's atoms again at its volume, to 0.003 eV/Å, and found its force constants by perturbation theory, at 500 eV and Γ. They were interpolated to 4×4×4 wavevectors, with the long-ranged forces of the Born charges. A mode's diffusivity sums its couplings to the others by the heat flux, and we gave that sum's delta function a Gaussian's standard deviation of 1.1 meV, which is four spacings of the lower half of the modes. The modes have Bose–Einstein statistics, and the structure is frozen at every temperature. Anharmonicity, the long free paths of sound waves, any electrons' heat and a film's interfaces are left out.", "known_error": "It usually reads low, and it failed its check on films. For about 55 bulk oxide glasses at room temperature, it gave a median 0.8 of the measured value, and 0.65 to 1.1 for eight in ten. About a quarter of those were measured as diffusivities, which we multiplied by our own heat capacities. For 19 oxide and nitride films the median was 0.8 too, but that range was 0.5 to 1.6, and it predicted the changes between one laboratory's films no better than assuming none. In–Zn and In–Ga–Zn oxides read 0.45 to 0.75, and no oxide of Hf or Zr could be checked. Other temperatures are nearly unchecked, and the cold values can be much lower still, as Si₃N₄'s was at 100 K.", "at_300_k_w_per_m_k": 0.689, "along_x_y_and_z_at_300_k_w_per_m_k": [0.69, 0.642, 0.735], "by_temperature_w_per_m_k": {"100 K": 0.359, "150 K": 0.485, "200 K": 0.575, "250 K": 0.64, "300 K": 0.689, "400 K": 0.753, "500 K": 0.79, "600 K": 0.814}}, "dielectric_response": {"method": "Perturbation theory in r²SCAN+rVV10 by our DFT code, on a shifted 2×2×2 mesh, with the ions' part from the harmonic modes at Γ. One soft mode can dominate that part in a cell.", "known_error": "These weren't themselves checked against measurements. In 356 oxide cells both constants were a median 2% above those of a method in VASP, whose static constant erred by about 25% against measured oxides. That one was 1.6 to 1.8 times too high for five of nine films with much La or Zr, and only 0.4 to 0.6 of the four highest measured constants, those of Nb₂O₅, SrTa₂O₆, LaLuO₃ and a bismuth borate.", "electronic_dielectric_constant": 4.37, "static_dielectric_constant": 19.4, "mean_born_charges_e": {"Hf": 5.58, "Nb": 6.21, "O": -2.5, "Ta": 6.13}}, "run_times": ["r²SCAN+rVV10 relaxation, perturbation theory with a field and Allen–Feldman sums in our DFT code (103 atoms): 675 s on 16 vCPUs (AMD EPYC)."]}